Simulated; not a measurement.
{"formula": "Sr3PdSi2", "space_group": "P2_1/c", "property": "orbital make-up of the electronic states", "method": {"name": "r²SCAN, with Löwdin's projections of the states", "program": "our DFT code", "known_error": "In our tests on 61 crystals, our DFT code and VASP agreed within 0.05 eV on a centre and 1 point on a share nine times in ten, but another choice of orbitals often changes a share by 10 to 60% of itself, and typically moves a centre by 0.1 eV, or by 0.3 for an early metal's d and 0.7 for a metal's p."}, "notes": ["Our DFT code projects the states on free atoms' orbitals, made orthogonal by Löwdin's method, and our own script averages over energy, so counts and shares are approximate.", "A shell's centre is the mean energy of the middle 80% of its filled states, over all its element's atoms, and its marks are the means around their 10% and 90% points. Its count includes its share of the bonds, so a formally empty shell has one too.", "Energies are from the valence-band top, and states are counted down to −12 eV, or −17 for Si 3p. A shell may have gaps between its marks, so its centre is a mean and needn't be a level. Weight in a distant band can pull a mark far out, and the centre too.", "The shares of the highest filled and the lowest empty state are means over any states that are degenerate with them. Those within 0.3 eV can differ, since a flatter band nearby can outweigh that state.", "The rest of the states lies in shells that aren't named, such as most elements' outer s, or in no orbital, as between the atoms. Most metals' empty p shells aren't projected on, so their neighbours' counts and shares take in part of that weight.", "The empty d shell of Sr is projected on for the shares, and not for the counts.", "The d shell of Sr is wide enough to take in part of the neighbours' states, so its weight in the filled states can be too high.", "The remaining notes are on the crystal's structure and ground state.", "In an intermetallic compound, boride, carbide or silicide of a transition metal, the gap in r²SCAN can be too wide as well as too narrow."], "values": {"filled_shells": {"Pd 4d": {"electrons_per_atom": 9.5, "centre_eV": -2.93, "lower_mark_eV": -3.6, "upper_mark_eV": -2.1}, "Si 3p": {"electrons_per_atom": 3.8, "centre_eV": -1.76, "lower_mark_eV": -4.0, "upper_mark_eV": -0.3}}, "shares_within_0.3_eV_of_the_valence_band_top_percent": {"Si 3p": 53, "Sr 4d": 32, "Pd 4d": 7, "the rest": 9}, "shares_within_0.3_eV_of_the_conduction_band_bottom_percent": {"Sr 4d": 58, "Si 3p": 15, "Pd 4d": 4, "the rest": 23}, "shares_of_the_highest_filled_state_percent": {"Si 3p": 58, "Sr 4d": 29, "Pd 4d": 6, "the rest": 8}, "shares_of_the_lowest_empty_state_percent": {"Sr 4d": 60, "Si 3p": 10, "Pd 4d": 3, "the rest": 27}}, "structure": {"cell": {"a": 6.269, "b": 11.07, "c": 10.415, "beta": 107.02}, "sites": [["Sr", "4e", 0.1607, 0.2334, 0.3438], ["Sr", "4e", 0.2284, 0.6103, 0.9746], ["Sr", "4e", 0.3018, 0.5223, 0.613], ["Pd", "4e", 0.3859, 0.704, 0.2828], ["Si", "4e", 0.1715, 0.5134, 0.274], ["Si", "4e", 0.3396, 0.1371, 0.6396]], "relaxed_in": "r²SCAN", "starting_structure": "a calculated one from the Alexandria database"}, "ground_state": {"method": "r²SCAN", "program": "our DFT code", "energy_above_hull_meV_per_atom": 78, "magnetic_order": "none"}, "run_times": {"this_property": ["Our DFT code, r²SCAN single point with density of states, 2 runs (24 atoms, 45 k-points, 300-point k-mesh for the density of states): 1.8 to 1.9 min each on 16 vCPUs (Intel Xeon).", "Of these, the runs added for the analysis of the shells (methods run: r²SCAN) used 29 vCPU-minutes.", "Of these, the runs added for the analysis of the band edges (methods run: r²SCAN) used 31 vCPU-minutes.", "A calculation may also rest on runs that weren't added for it."]}}